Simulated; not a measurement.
{"formula": "KIrBeH6", "space_group": "P312", "property": "orbital make-up of the electronic states", "method": {"name": "r²SCAN, with Löwdin's projections of the states", "program": "our DFT code", "known_error": "In our tests on 61 crystals, our DFT code and VASP agreed within 0.05 eV on a centre and 1 point on a share nine times in ten, but another choice of orbitals often changes a share by 10 to 60% of itself, and typically moves a centre by 0.1 eV, or by 0.3 for an early metal's d and 0.7 for a metal's p."}, "notes": ["Our DFT code projects the states on free atoms' orbitals, made orthogonal by Löwdin's method, and our own script averages over energy, so counts and shares are approximate.", "A shell's centre is the mean energy of the middle 80% of its filled states, over all its element's atoms, and its marks are the means around their 10% and 90% points. Its count includes its share of the bonds, so a formally empty shell has one too.", "Energies are from the valence-band top, and states are counted down to −12 eV, or −17 for K 3p. A shell may have gaps between its marks, so its centre is a mean and needn't be a level. Weight in a distant band can pull a mark far out, and the centre too.", "The shares of the highest filled and the lowest empty state are means over any states that are degenerate with them. Those within 0.3 eV can differ, since a flatter band nearby can outweigh that state.", "These states are calculated without spin–orbit coupling, which would split Ir 5d.", "The remaining notes are on the crystal's structure and ground state.", "The gap in r²SCAN is typically 20 to 30% too narrow, by our tests.", "With spin–orbit coupling a gap in r²SCAN is usually too narrow, so it needn't be nearer the real one than the gap without."], "caution": "Some of these results are doubtful; see the notes after them.", "values": {"filled_shells": {"K 3p": {"electrons_per_atom": 6.0, "centre_eV": -13.36, "lower_mark_eV": -13.4, "upper_mark_eV": -13.3}, "Ir 5d": {"electrons_per_atom": 8.0, "centre_eV": -2.08, "lower_mark_eV": -5.3, "upper_mark_eV": -0.4}, "H 1s": {"electrons_per_atom": 1.1, "centre_eV": -3.53, "lower_mark_eV": -6.7, "upper_mark_eV": -0.8}}, "shares_within_0.3_eV_of_the_valence_band_top_percent": {"H 1s": 55, "Ir 5d": 40, "the rest": 5}, "shares_within_0.3_eV_of_the_conduction_band_bottom_percent": {"Ir 5d": 32, "H 1s": 11, "the rest": 57}, "shares_of_the_highest_filled_state_percent": {"H 1s": 74, "Ir 5d": 21, "the rest": 5}, "shares_of_the_lowest_empty_state_percent": {"Ir 5d": 33, "H 1s": 9, "the rest": 58}}, "structure": {"cell": {"a": 4.317, "c": 5.855}, "sites": [["K", "1a", 0, 0, 0], ["Ir", "1d", "1/3", "2/3", 0.5], ["Be", "1f", "2/3", "1/3", 0.5], ["H", "6l", 0.0144, 0.3562, 0.3383]], "relaxed_in": "r²SCAN", "starting_structure": "a calculated one from the Alexandria database"}, "ground_state": {"method": "r²SCAN", "program": "our DFT code", "energy_above_hull_meV_per_atom": 40, "magnetic_order": "none"}, "notes_on_the_results": {"notes": ["The highest energy at which K 3p holds most of the states is −13.25 eV, and the next band begins 4.75 eV above that.", "The rest of the states lies in shells that aren't named, such as most elements' outer s, or in no orbital, as between the atoms. At the conduction-band bottom it is so large that the named shells are a poor description. Most metals' empty p shells aren't projected on, so their neighbours' counts and shares take in part of that weight."]}, "run_times": {"this_property": ["Our DFT code, r²SCAN single point with density of states (9 atoms, 245 k-points, 2,250-point k-mesh for the density of states): 10 s on 16 vCPUs (Intel Xeon)."]}}